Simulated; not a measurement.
{"formula": "NaTbSiS4", "space_group": "P2_1/m", "property": "refractive index and optical absorption", "method": {"name": "r²SCAN by independent particles, moved to HSE06's gap, without excitons, local fields, phonons or spin–orbit coupling", "program": "our DFT code", "known_error": "We have no test with 4f electrons held in the core, and in our tests on 54 other crystals with direct gaps over 1.2 eV, it missed the refractive index measured below the gap by 3% on average."}, "notes": ["The 4f electrons of Tb are held in the core, so every transition from or to them is missing, and the real crystal can absorb light below these onsets.", "The onsets share the error of HSE06's gap. In our tests on six semiconductors with 4f electrons in the core, HSE06's gap was narrower than the measured one, mostly an edge of absorption, by 0.35 eV on average and by up to 0.6.", "Coordinates of k are in the reciprocal axes of the conventional cell.", "The remaining notes are on the crystal's structure and ground state.", "Tb is calculated as trivalent, with its 4f electrons held in the core, so their moment and levels are left out. Its PAW file is pslibrary's, regenerated with an added f projector that was set by agreement with VASP.", "The gap in r²SCAN is usually too narrow, but the 4f levels that are left out, above all Pr's and Tb's, can really lie inside a wide gap, and make the real one narrower still."], "structure": {"cell": {"a": 6.384, "b": 6.552, "c": 7.864, "beta": 106.02}, "sites": [["Na", "2e", 0.2439, 0.25, 0.4364], ["Tb", "2e", 0.2756, 0.25, 0.9453], ["Si", "2e", 0.7347, 0.25, 0.8118], ["S", "2e", 0.9178, 0.25, 0.081], ["S", "2e", 0.936, 0.25, 0.6433], ["S", "4f", 0.488, 0.5008, 0.233]], "relaxed_in": "r²SCAN", "starting_structure": "a calculated one from the Alexandria database"}, "values": {"refractive_index_at_long_wavelengths": 2.21, "electronic_permittivity": 4.86, "refractive_index_at_589_nm": 2.29, "refractive_index_at_589_nm_by_polarisation": {"nearly perpendicular to the ab plane": 2.25, "along b": 2.28, "at 10° from a": 2.34}, "birefringence_at_long_wavelengths": 0.072, "birefringence_at_589_nm": 0.086, "abbe_number": 20, "onset_of_direct_absorption_at_1_per_μm_eV": 3.92, "onset_above_band_gap_eV": 0.58, "onset_of_direct_absorption_at_10_per_μm_eV": 4.47, "direct_absorption_at_589_nm_per_μm": 0, "efficiency_of_an_ideal_solar_cell_0.5_μm_thick_by_direct_absorption_percent": 0.3}, "ground_state": {"method": "r²SCAN", "program": "our DFT code", "energy_above_hull_meV_per_atom": 0, "magnetic_order_without_4f_moments": "none"}, "notes_on_the_results": {"notes": ["Every transition is moved up by 0.58 eV, which makes the least direct gap 3.56 eV, as in HSE06. The band gap in HSE06 is 3.34 eV, and without phonons nothing is absorbed between the two.", "The transition across r²SCAN's least direct gap, at a point near k = (0.45, 0, −0.25), is forbidden or nearly so: its Kane energy 2|p|²/m is under 0.01 eV. The first transition at that point whose mean Kane energy is 1 eV or more lies 1.22 eV higher.", "Direct absorption that is under 1 per μm, but can still matter in a thick piece, begins at the least direct gap of 3.56 eV.", "Some polarisation reaches 1 per μm at 3.74 eV, and at 4.17 eV all of them do, a spread of 0.43 eV. The first polarisation lies along b and the last perpendicular to the bc plane, 90° apart. In between, the strongest absorption falls back to 1.5 per μm, at 3.86 eV.", "Up to 11 eV, the mean ε₂, smoothed by 0.1 eV, has a peak of 8.1 at 7.8 eV."]}, "run_times": {"this_property": ["Our DFT code, HSE06 single point with band energies (14 atoms, 30 k-points, bands at 4 k-points): 2.2 min on 16 vCPUs (Intel Xeon).", "Our DFT code, r²SCAN single point with independent-particle optics (14 atoms, 60 k-points, 118 bands, k·p interpolation between the k-points): 1.7 min on 4 vCPUs (Intel Xeon).", "Our DFT code, r²SCAN single point with independent-particle optics (14 atoms, 60 k-points, 1 k-point for the optics, 38 empty bands): 28 s on 4 vCPUs (Intel Xeon).", "Together these used 44 vCPU-minutes."]}}